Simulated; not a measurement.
{"formula": "Sr3Ca2Al9", "space_group": "R-3m", "property": "electric field gradients and quadrupole couplings", "method": {"name": "r²SCAN", "program": "dft", "known_error": "In our tests on 74 crystals, 83 quadrupole couplings of various elements lay typically 10% from the measured ones, and within 25% four times in five, though small ones can be far off."}, "notes": ["The gradients are for atoms at rest. Vzz is the tensor's principal value of largest size. A coupling is the size of eQVzz/h, for the isotope's tabulated quadrupole moment Q (Stone, IAEA, INDC(NDS)-0833, 2021). A site's number counts its element's sites in the structure's order."], "caution": "Some of these results are doubtful; see the notes after them.", "values": {"sites": {"Sr1": {"Vzz_1e21_V_per_m2": -0.43, "asymmetry": 0.0, "isotope": "87Sr", "quadrupole_coupling_size_MHz": 3.14, "highest_NQR_line_MHz": 0.524}, "Sr2": {"Vzz_1e21_V_per_m2": 0.94, "asymmetry": 0.0, "isotope": "87Sr", "quadrupole_coupling_size_MHz": 6.95, "highest_NQR_line_MHz": 1.16}, "Ca": {"Vzz_1e21_V_per_m2": 0.7, "asymmetry": 0.0, "isotope": "43Ca", "quadrupole_coupling_size_MHz": 0.695, "highest_NQR_line_MHz": 0.149}, "Al1": {"Vzz_1e21_V_per_m2": 0.67, "asymmetry": 0.0, "Vzz_axis": "along c", "isotope": "27Al", "quadrupole_coupling_size_MHz": 2.38, "highest_NQR_line_MHz": 0.714}, "Al2": {"Vzz_1e21_V_per_m2": -0.6, "asymmetry": 0.0, "Vzz_axis": "along c", "isotope": "27Al", "quadrupole_coupling_size_MHz": 2.13, "highest_NQR_line_MHz": 0.638}, "Al3": {"Vzz_1e21_V_per_m2": 1.33, "asymmetry": 0.47, "Vzz_axis": "at 76° to its shortest bond (to Al)", "isotope": "27Al", "quadrupole_coupling_size_MHz": 4.73, "highest_NQR_line_MHz": 1.36}}}, "structure": {"cell": {"a": 5.783, "c": 34.896}, "sites": [["Sr", "3a", 0, 0, 0], ["Sr", "6c", 0, 0, 0.1835], ["Ca", "6c", 0, 0, 0.2823], ["Al", "3b", 0, 0, 0.5], ["Al", "6c", 0, 0, 0.373], ["Al", "18h", 0.1633, 0.8367, 0.0989]], "relaxed_in": "r²SCAN", "starting_structure": "a calculated one, made by putting other elements into a structure from the Materials Project or the Crystallography Open Database and relaxing it with the learned potential PET-OMat"}, "ground_state": {"method": "r²SCAN", "program": "dft", "energy_above_hull_meV_per_atom": 15, "magnetic_order": "none"}, "notes_on_the_results": {"notes": ["By Löwdin's projections, Al1's p orbital along the axis of Vzz holds 0.65 electrons, and the two across it 0.76 each on average; Al2's p orbital along the axis of Vzz holds 0.82 electrons, and the two across it 0.80 each on average; Al3's p orbital along the axis of Vzz holds 0.66 electrons, and the two across it 0.79 each on average. These counts move charge from anions to cations, so they compare only between sites with like neighbours, and to about 0.03 electron. In our tests an imbalance of under 0.2 electron followed the gradient poorly.", "At Sr1, Sr2 and Ca, a coarser mesh of k-points may change the gradient by up to a quarter, or by 0.04 × 10²¹ V/m² where it is small."]}, "run_times": {"this_property": ["r²SCAN single point with electric field gradients, 2 runs (14 atoms): 6 s (338 k-points) and 10 s (722 k-points) on 16 vCPUs (AMD EPYC).", "r²SCAN single point (14 atoms, 338 k-points): 10 s on 16 vCPUs (AMD EPYC).", "Together these used 6.9 vCPU-minutes."]}}